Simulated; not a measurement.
{"formula": "Ba4RhIn", "space_group": "C2/c", "property": "Bader charges", "method": {"name": "r²SCAN, with Bader's analysis of the density", "program": "our DFT code", "known_error": "In our tests on over 100 crystals, our DFT code's and VASP's mean charges of an element differed by 0.01 e in the median, and by about 0.3 e at most, in perchlorates, where our DFT code's match a calculation with all the electrons."}, "notes": ["Sites are numbered by element in the order of the structure's list, and are given only where an element's atoms differ by 0.05 e or more.", "A Bader charge is not an oxidation state: in a salt it's usually smaller, and in an alloy it also counts how the atoms share the space.", "Our own script averages the atoms' charges, and gives any maximum of the density on a bond between two like atoms of a non-metal or metalloid to those atoms.", "Electrons between the atoms, as in an electride, count as an atom's unless the density has a maximum there."], "caution": "The crystal's structure or ground state is in some doubt; see the notes after the results.", "values": {"mean_charges_e": {"Ba": 0.9, "Rh": -1.57, "In": -2.05}, "charges_of_unlike_sites_e": {"Ba1": 0.87, "Ba2": 0.94}, "mean_basin_volumes_Å3": {"Ba": 35.8, "Rh": 33.1, "In": 64.1}}, "structure": {"cell": {"a": 9.969, "b": 14.764, "c": 6.892, "beta": 108.68}, "sites": [["Ba", "8f", 0.1092, 0.1592, 0.0476], ["Ba", "8f", 0.2066, 0.423, 0.3763], ["Rh", "4e", 0, 0, 0.25], ["In", "4e", 0, 0.6319, 0.25]], "relaxed_in": "r²SCAN", "starting_structure": "a calculated one from the Alexandria database"}, "ground_state": {"method": "r²SCAN", "program": "our DFT code", "energy_above_hull_meV_per_atom": 25, "magnetic_order": "ferromagnetic", "kind_of_order_is_decided_in_this_method": false}, "notes_on_the_results": {"notes": ["The remaining notes are on the crystal's structure and ground state.", "The magnetic order is undecided, since no order with opposed spins was tried. DFT often gives a metal weak moments that the real one lacks, so this one's may not be real."]}, "run_times": {"this_property": ["Our DFT code, r²SCAN single point with Bader charges, 2 runs (12 atoms, 200 k-points, spin-polarised): 1.7 to 2.0 min each on 16 vCPUs (AMD EPYC)."]}}